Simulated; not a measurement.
{"series": "Wet etching by peracetic acid, as an oxidant, with 3 further water molecules: Ge(SiH₃)–H, with H or OH on the centre", "what_changes": "the number of OH groups on the centre", "about": "These values are gathered from the members' own records, and the series may have further members that aren't given here. A pair of members is compared in the methods that have both. The methods disagree on it if two put it in opposite orders, each by more than any stated margin, and it's otherwise too close to tell if one is within that margin. Signs are counted likewise. A percentage is null where the mean size is within the margin. Agreement between methods doesn't show that they're right.", "quantities": [{"quantity": "the free-energy barrier at 25 °C, in kJ/mol, as the largest rise from the separate reactants, their complex or an intermediate", "methods_and_checks": ["Each cluster is a free molecule, whose name gives the bond that breaks after a dash, or as atoms 1 and 2 of its SMILES, and one step's rate isn't a film's etch rate. The functionals' values are def2-TZVPD single points by PySCF 2.15.1, in SMD water unless another continuum is named, on B3LYP-D4's structures, which a learned potential proposed, and with B3LYP-D4's vibrations. Any CCSD(T) is Psi4 1.11's DLPNO, with MP2's correction to the basis limit and ωB97M-V's solvation. The separate reactants are the cluster alone, and the etchant with its waters, each at 1 mol/L but for water, which is pure. Every method's barrier is along the path whose top is the lowest found by ωB97M-V, though it may start from a minimum beside that path, and every method's highest free energy is on that same path, which needn't be the lowest by the other methods. These calculations missed their check against measurements. ωB97M-V's barriers are 13 kJ/mol (17%) off on average for molecules in water, and order 49 of 53 clearly different pairs rightly, but its differences are about as far off as the measured ones are large. Against films' etch rates it's 27 kJ/mol (30%) off for Si, Ge and their compounds, and 44 (54%) too low for metals' oxides. It orders only 24 of 35 clear pairs of films rightly, and wrongly makes nitride faster than silica in dilute HF, and Ge slower than Si in H₂O₂.", "In our oxidations by peroxides, ωB97M-V is on average 14 kJ/mol (about 12% of the barrier) above CCSD(T) at 100 highest saddles whose O–O is over 1.7 Å, by up to 49, but on average level with it at 292 shorter ones. So a barrier with a long O–O is probably too high, and its choice between two mechanisms with unlike O–O lengths is unreliable.", "The products' complex is the lowest oxidised form that was found, which may lie further steps beyond the last saddle."], "members": [{"member": "GeH₂(SiH₃)–H", "note": "Oxidation in one step. Its record lists a doubt.", "ωB97M-V": 133.9, "PBE0-D3(BJ)": 105.1, "r²SCAN-D4": 71.0, "LC-ωPBE-D3(BJ)": 154.2, "ωB97M-V in C-PCM": 140.7}, {"member": "GeH(SiH₃)(OH)–H", "note": "Oxidation in one step. Its record lists a doubt.", "ωB97M-V": 124.1, "PBE0-D3(BJ)": 92.4, "r²SCAN-D4": 57.2, "LC-ωPBE-D3(BJ)": 144.2, "ωB97M-V in C-PCM": 128.3}], "agreement": {"margin": 4.0, "all methods": {"on_each_member's_sign": {"agree": 2, "disagree": 0}, "on_each_pair's_order": {"agree": 1, "disagree": 0}}, "PBE0-D3(BJ) against ωB97M-V": {"on_each_member's_sign": {"agree": 2, "disagree": 0}, "on_each_pair's_order": {"agree": 1, "disagree": 0}, "mean_difference": -30.2, "mean_absolute_difference_as_percent_of_the_mean_size": 23.4, "mean_absolute_difference_in_changes_between_members_as_percent_of_their_mean_size": 29.6}, "r²SCAN-D4 against ωB97M-V": {"on_each_member's_sign": {"agree": 2, "disagree": 0}, "on_each_pair's_order": {"agree": 1, "disagree": 0}, "mean_difference": -64.9, "mean_absolute_difference_as_percent_of_the_mean_size": 50.3, "mean_absolute_difference_in_changes_between_members_as_percent_of_their_mean_size": 40.8}, "LC-ωPBE-D3(BJ) against ωB97M-V": {"on_each_member's_sign": {"agree": 2, "disagree": 0}, "on_each_pair's_order": {"agree": 1, "disagree": 0}, "mean_difference": 20.2, "mean_absolute_difference_as_percent_of_the_mean_size": 15.7, "mean_absolute_difference_in_changes_between_members_as_percent_of_their_mean_size": 2.0}, "ωB97M-V in C-PCM against ωB97M-V": {"on_each_member's_sign": {"agree": 2, "disagree": 0}, "on_each_pair's_order": {"agree": 1, "disagree": 0}, "mean_difference": 5.5, "mean_absolute_difference_as_percent_of_the_mean_size": 4.3, "mean_absolute_difference_in_changes_between_members_as_percent_of_their_mean_size": 26.5}}}, {"quantity": "the path's highest free energy above the separate reactants at 25 °C, in kJ/mol", "methods_and_checks": ["Each cluster is a free molecule, whose name gives the bond that breaks after a dash, or as atoms 1 and 2 of its SMILES, and one step's rate isn't a film's etch rate. The functionals' values are def2-TZVPD single points by PySCF 2.15.1, in SMD water unless another continuum is named, on B3LYP-D4's structures, which a learned potential proposed, and with B3LYP-D4's vibrations. Any CCSD(T) is Psi4 1.11's DLPNO, with MP2's correction to the basis limit and ωB97M-V's solvation. The separate reactants are the cluster alone, and the etchant with its waters, each at 1 mol/L but for water, which is pure. Every method's barrier is along the path whose top is the lowest found by ωB97M-V, though it may start from a minimum beside that path, and every method's highest free energy is on that same path, which needn't be the lowest by the other methods. These calculations missed their check against measurements. ωB97M-V's barriers are 13 kJ/mol (17%) off on average for molecules in water, and order 49 of 53 clearly different pairs rightly, but its differences are about as far off as the measured ones are large. Against films' etch rates it's 27 kJ/mol (30%) off for Si, Ge and their compounds, and 44 (54%) too low for metals' oxides. It orders only 24 of 35 clear pairs of films rightly, and wrongly makes nitride faster than silica in dilute HF, and Ge slower than Si in H₂O₂.", "In our oxidations by peroxides, ωB97M-V is on average 14 kJ/mol (about 12% of the barrier) above CCSD(T) at 100 highest saddles whose O–O is over 1.7 Å, by up to 49, but on average level with it at 292 shorter ones. So a barrier with a long O–O is probably too high, and its choice between two mechanisms with unlike O–O lengths is unreliable.", "The products' complex is the lowest oxidised form that was found, which may lie further steps beyond the last saddle."], "members": [{"member": "GeH₂(SiH₃)–H", "ωB97M-V": 133.9, "PBE0-D3(BJ)": 105.1, "r²SCAN-D4": 71.0, "LC-ωPBE-D3(BJ)": 154.2, "ωB97M-V in C-PCM": 140.7}, {"member": "GeH(SiH₃)(OH)–H", "ωB97M-V": 124.1, "PBE0-D3(BJ)": 92.4, "r²SCAN-D4": 57.2, "LC-ωPBE-D3(BJ)": 144.2, "ωB97M-V in C-PCM": 128.3}], "agreement": {"margin": 4.0, "all methods": {"on_each_member's_sign": {"agree": 2, "disagree": 0}, "on_each_pair's_order": {"agree": 1, "disagree": 0}}, "PBE0-D3(BJ) against ωB97M-V": {"on_each_member's_sign": {"agree": 2, "disagree": 0}, "on_each_pair's_order": {"agree": 1, "disagree": 0}, "mean_difference": -30.2, "mean_absolute_difference_as_percent_of_the_mean_size": 23.4, "mean_absolute_difference_in_changes_between_members_as_percent_of_their_mean_size": 29.6}, "r²SCAN-D4 against ωB97M-V": {"on_each_member's_sign": {"agree": 2, "disagree": 0}, "on_each_pair's_order": {"agree": 1, "disagree": 0}, "mean_difference": -64.9, "mean_absolute_difference_as_percent_of_the_mean_size": 50.3, "mean_absolute_difference_in_changes_between_members_as_percent_of_their_mean_size": 40.8}, "LC-ωPBE-D3(BJ) against ωB97M-V": {"on_each_member's_sign": {"agree": 2, "disagree": 0}, "on_each_pair's_order": {"agree": 1, "disagree": 0}, "mean_difference": 20.2, "mean_absolute_difference_as_percent_of_the_mean_size": 15.7, "mean_absolute_difference_in_changes_between_members_as_percent_of_their_mean_size": 2.0}, "ωB97M-V in C-PCM against ωB97M-V": {"on_each_member's_sign": {"agree": 2, "disagree": 0}, "on_each_pair's_order": {"agree": 1, "disagree": 0}, "mean_difference": 5.5, "mean_absolute_difference_as_percent_of_the_mean_size": 4.3, "mean_absolute_difference_in_changes_between_members_as_percent_of_their_mean_size": 26.5}}}, {"quantity": "the free energy of the whole reaction with the neutral reagent, between separate molecules with no explicit water at 25 °C, in kJ/mol", "methods_and_checks": ["Each cluster is a free molecule, whose name gives the bond that breaks after a dash, or as atoms 1 and 2 of its SMILES, and one step's rate isn't a film's etch rate. The functionals' values are def2-TZVPD single points by PySCF 2.15.1, in SMD water unless another continuum is named, on B3LYP-D4's structures, which a learned potential proposed, and with B3LYP-D4's vibrations. Any CCSD(T) is Psi4 1.11's DLPNO, with MP2's correction to the basis limit and ωB97M-V's solvation. The separate reactants are the cluster alone, and the etchant with its waters, each at 1 mol/L but for water, which is pure.", "Against eight measured equilibria, ωB97M-V's net reactions are 28 kJ/mol (109%) too favourable for the four in which HF replaces a borate's OH, and 6 (47%) off on average for the rest."], "members": [{"member": "GeH₂(SiH₃)–H", "ωB97M-V": -354.8, "PBE0-D3(BJ)": -347.1, "r²SCAN-D4": -340.2, "LC-ωPBE-D3(BJ)": -356.3, "CCSD(T)": -361.1, "ωB97M-V in C-PCM": -346.0}, {"member": "GeH(SiH₃)(OH)–H", "ωB97M-V": -378.6, "PBE0-D3(BJ)": -370.8, "r²SCAN-D4": -366.0, "LC-ωPBE-D3(BJ)": -380.1, "CCSD(T)": -386.1, "ωB97M-V in C-PCM": -371.2}], "agreement": {"margin": 4.0, "all methods": {"on_each_member's_sign": {"agree": 2, "disagree": 0}, "on_each_pair's_order": {"agree": 1, "disagree": 0}}, "PBE0-D3(BJ) against ωB97M-V": {"on_each_member's_sign": {"agree": 2, "disagree": 0}, "on_each_pair's_order": {"agree": 1, "disagree": 0}, "mean_difference": 7.75, "mean_absolute_difference_as_percent_of_the_mean_size": 2.1, "mean_absolute_difference_in_changes_between_members_as_percent_of_their_mean_size": 0.4}, "r²SCAN-D4 against ωB97M-V": {"on_each_member's_sign": {"agree": 2, "disagree": 0}, "on_each_pair's_order": {"agree": 1, "disagree": 0}, "mean_difference": 13.6, "mean_absolute_difference_as_percent_of_the_mean_size": 3.7, "mean_absolute_difference_in_changes_between_members_as_percent_of_their_mean_size": 8.4}, "LC-ωPBE-D3(BJ) against ωB97M-V": {"on_each_member's_sign": {"agree": 2, "disagree": 0}, "on_each_pair's_order": {"agree": 1, "disagree": 0}, "mean_difference": -1.5, "mean_absolute_difference_as_percent_of_the_mean_size": 0.4, "mean_absolute_difference_in_changes_between_members_as_percent_of_their_mean_size": 0.0}, "CCSD(T) against ωB97M-V": {"on_each_member's_sign": {"agree": 2, "disagree": 0}, "on_each_pair's_order": {"agree": 1, "disagree": 0}, "mean_difference": -6.9, "mean_absolute_difference_as_percent_of_the_mean_size": 1.9, "mean_absolute_difference_in_changes_between_members_as_percent_of_their_mean_size": 5.0}, "ωB97M-V in C-PCM against ωB97M-V": {"on_each_member's_sign": {"agree": 2, "disagree": 0}, "on_each_pair's_order": {"agree": 1, "disagree": 0}, "mean_difference": 8.1, "mean_absolute_difference_as_percent_of_the_mean_size": 2.2, "mean_absolute_difference_in_changes_between_members_as_percent_of_their_mean_size": 5.9}}}]}